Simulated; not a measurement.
{"formula": "Cs2TcI5Cl", "space_group": "I4mm", "property": "relaxed structure and formation energy", "method": {"name": "r²SCAN+rVV10", "program": "dft"}, "notes": ["A learned potential took the relaxation's first steps, and DFT finished it. No distortion of lower symmetry was looked for, except any that an order of spins or orbitals brings, so the crystal may be unstable against one.", "The values with spin–orbit coupling rest on a further run, with no atom moved and the spins started along c. All the others leave it out.", "The hull is built from a list of measured and predicted phases of these elements, in the same method. Most of those were relaxed by a learned potential and then loosely by DFT, which in a few left the potential's cell as it was.", "In our tests the cohesive energies of 22 transition metals missed by 0.4 eV per atom on average, and a compound carries its elements' errors in proportion.", "The density takes Tc's mass number as 98.", "A label such as I1 counts that element's sites, in the structure's order.", "The formation energy is relative to bcc Cs, hcp Tc, solid I₂ and Cl₂ molecules.", "Our list of phases has no other structure of this formula, so none was compared.", "Technetium has no stable isotope, so this crystal is radioactive.", "Its gap is called direct or indirect in the zone of the magnetic cell, which is twice as large as the crystal's primitive cell and folds its bands.", "Without a U, the gap in r²SCAN+rVV10 of a compound with moments on an open d shell can be several times too narrow.", "With spin–orbit coupling a gap in r²SCAN+rVV10 is usually too narrow, so it needn't be nearer the real one than the gap without.", "r²SCAN+rVV10 can choose the wrong magnetic order, or give one to a crystal that really has none."], "structure": {"cell": {"a": 7.982, "c": 11.201}, "sites": [["Cs", "4b", 0, 0.5, 0], ["Tc", "2a", 0, 0, 0.2471], ["I", "2a", 0, 0, 0.4906], ["I", "8c", 0.2433, 0.2433, 0.2493], ["Cl", "2a", 0, 0, 0.0348]], "relaxed_in": "r²SCAN+rVV10", "before_relaxation": {"source": "a calculated one from the Alexandria database", "space_group": "I4mm", "cell": {"a": 8.225, "c": 11.759}, "sites": [["Cs", "4b", 0, 0.5, 0], ["Tc", "2a", 0, 0, 0.2479], ["I", "2a", 0, 0, 0.4815], ["I", "8c", 0.2375, 0.2375, 0.2487], ["Cl", "2a", 0, 0, 0.0451]]}}, "values": {"formation_energy_eV_per_atom": -1.117, "energy_above_hull_meV_per_atom": 16, "cohesive_energy_eV_per_atom": 2.98, "band_gap_eV": 1.19, "gap_is_direct": true, "least_direct_gap_eV": 1.19, "density_g_per_cm3": 4.81, "volume_Å3_per_atom": 39.65, "magnetic_order": "antiferromagnetic", "kind_of_order_is_decided_in_this_method": true, "net_moment_μB_per_formula_unit": 0.0, "formation_energy_with_spin_orbit_eV_per_atom": -1.108, "band_gap_with_spin_orbit_eV": 1.05, "dimensions_of_bonding": 3, "is_polar": true, "nearest_neighbours_Å": {"Tc–Cl": 2.38, "Tc–I": 2.73, "Cs–I": 3.97}, "neighbours": {"Cs": "10 I (4 at 3.97, 4 at 3.98 and 2 at 3.99 Å) and 2 Cl at 4.01 Å [CsI₁₀Cl₂ cuboctahedron]", "Tc": "1 Cl at 2.38 Å and 5 I (1 at 2.73 and 4 at 2.75 Å) [TcClI₅ octahedron]", "I1": "1 Tc at 2.73 Å and 4 Cs at 3.99 Å", "I2": "1 Tc at 2.75 Å and 4 Cs (2 at 3.97 and 2 at 3.98 Å)", "Cl": "1 Tc at 2.38 Å and 4 Cs at 4.01 Å"}, "lowest_mixture_of_other_formulas": [{"formula": "Cs2TcI6", "space_group": "Fm-3m", "share_of_atoms": 0.833, "formation_energy_eV_per_atom": -1.001, "structure_is_from": "the Materials Project"}, {"formula": "Cs2TcCl6", "space_group": "Fm-3m", "share_of_atoms": 0.167, "formation_energy_eV_per_atom": -1.794, "structure_is_from": "the Materials Project"}], "energy_above_that_mixture_meV_per_atom": 16}, "notes_on_the_results": {"on_the_method": {"known_error": "On compounds with a large volume per atom in our tests, it missed measured formation enthalpies by 0.06 eV per atom and volumes by 1.7% on average. Its competing phases and elements may have used any of our builds. Put on one zero, their energies agreed within 0.13 meV per atom in nine of ten, but about one magnetic run in fifty ended in another state."}}, "run_times": {"relaxation_and_ground_state": ["The learned potential PET-MAD, first guess at the structure, which DFT may not use (9 atoms): 10 s on 4 vCPUs (Intel Xeon).", "r²SCAN+rVV10 single point, 5 runs (9 atoms): from 16 s (75 k-points, light settings) to 46 s (128 k-points, spin-polarised) on 4 vCPUs (Intel Xeon), summing to 2.3 min.", "r²SCAN+rVV10 single point, 2 runs (18 atoms, 32 k-points, spin-polarised, light settings): 13 to 15 s each on 16 vCPUs (Intel Xeon).", "r²SCAN+rVV10 relaxation, 4 runs (spin-polarised): from 14 s (9 atoms, 5×5×5 k-mesh, 2 steps) to 41 s (18 atoms, 64 k-points, 4 steps) on 16 vCPUs (Intel Xeon), summing to 99 s.", "r²SCAN+rVV10 single point with band energies, 3 runs (18 atoms, spin-polarised): from 22 s (8 k-points, bands at 11 k-points) to 99 s (64 k-points, bands at 22 k-points) on 16 vCPUs (Intel Xeon), summing to 3.0 min.", "r²SCAN+rVV10+SOC single point with band energies, 2 runs (18 atoms, 8 k-points): 51 s (bands at 11 k-points) and 69 s (with a search for the band edges over many further k-points) on 16 vCPUs (Intel Xeon).", "Together these used 2.1 vCPU-hours."]}}